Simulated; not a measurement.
{"formula": "SrWO4", "space_group": "I4_1/a", "property": "point defect", "of": {"defect": "O vacancy"}, "method": {"name": "r²SCAN supercell at one k-point, searched from several starting structures in PBEsol, corrected for its size, and set against HSE06's band edges", "program": "VASP 6.6.1, with our DFT code for the band edges and the permittivity, and pydefect 0.10.1 for the correction", "known_error": "Seven anion vacancies' levels were 0.6 eV from measured ones on average; formation energies were 0.5 eV off for Schottky and Frenkel pairs, nearly all in halides, and a like calculation of neutral oxygen vacancies was 0.8 eV off."}, "notes": ["Charges from +2 to 0 were calculated, in a supercell of 60 atoms whose images lie 10.5 Å apart. There, at one k-point, VASP relaxed six defect structures with PBEsol, and then, with r²SCAN, the best at each charge that the defect held. A relaxation stops, often at its first step in the second functional, once it is predicted to gain under 4 meV more in the first or 8 meV in the second, and that gain is counted. One that runs out of steps may have up to 50 meV left. The size correction (after Kumagai and Oba) uses a static permittivity of 7.6 to 9.2 by axis.", "Only the nearest neighbours are listed, so longer bonds may be left out. In such a compound of W, HSE06's gap may be too wide as well as too narrow, and the levels' depths err with it. The edges' error also passes into the formation energies of charged states, and of those with a shallow or localised carrier.", "The remaining notes are on the crystal's structure and ground state.", "In a wide-gap oxide of Ti, V, Nb, Ta, Mo or W, the gap in r²SCAN is typically 0 to 15% below the measured edge of absorption, by our tests."], "caution": "Some of these results are doubtful; see the notes after them.", "values": {"host_band_gap_eV": 6.05, "stable_charges": [2, 1, 0], "further_charges_may_be_stable": true, "transition_levels": [{"charges": "+2/+1", "above_valence_band_eV": 2.42, "below_conduction_band_eV": 3.63}, {"charges": "+1/0", "above_valence_band_eV": 3.45, "below_conduction_band_eV": 2.59}], "formation_energy_with_fermi_level_at_valence_band_top_eV": {"+2": -3.85, "+1": -1.43, "0": 2.02}, "formation_energy_with_fermi_level_in_mid_gap_eV": 1.59, "growth_for_these_energies": {"favours_the_defect": "most", "chemical_potentials_from_elements_at_0_K_eV": {"O": -3.65}, "in_equilibrium_with": ["elemental W", "solid Sr₇W₄O₁₉ from the Materials Project"]}, "opposite_growth": {"chemical_potentials_from_elements_at_0_K_eV": {"O": -1.1}, "in_equilibrium_with": ["O₂ gas at 1000 K and 1 bar"], "adds_to_formation_energy_eV": 2.55}, "unpaired_electrons": {"+2": 0, "+1": 1, "0": 0}, "capture_of_a_carrier": {"charge_before": 0, "captures": "hole", "zero_phonon_line_eV": 3.45, "relaxation_energy_eV": 0.95, "mean_phonon_energy_meV": 43, "huang_rhys_factor": 22.3, "classical_barrier_to_nonradiative_capture_eV": 1.64, "emission_peak_if_radiative_eV": 2.5, "emission_width_at_300_K_eV": 0.58}}, "structure": {"origin_choice": 2, "cell": {"a": 5.431, "c": 11.936}, "sites": [["Sr", "4a", 0, 0.25, 0.125], ["W", "4b", 0, 0.25, 0.625], ["O", "16f", 0.1411, 0.015, 0.7076]], "relaxed_in": "r²SCAN", "starting_structure": "a calculated one from the Materials Project"}, "ground_state": {"method": "r²SCAN", "program": "our DFT code", "energy_above_hull_meV_per_atom": 0, "magnetic_order": "none"}, "notes_on_the_results": {"notes": ["Aligned by the mean electrostatic potential, HSE06's valence-band top lies 0.72 eV below r²SCAN's, and its conduction-band bottom 0.44 eV above r²SCAN's, whose gap is 4.89 eV with the supercell's settings. These values leave out spin–orbit coupling, which narrows the ground state's gap by 0.05 eV. Unless it is said below, a deep level stays put while those edges move, so its depth changes by that edge's shift.", "At a charge of +2, one O atom nearby moves 1.0 Å, to lie between two empty sites, and then has 2 W at 1.85 to 2.11 Å, while 2 other O atoms move 0.6 to 0.8 Å. At a charge of +1, with one unpaired electron and 80% of the atoms' spin on one W, its nearest W (at first 1.79 Å away) moves by under 0.05 Å on average. At a charge of 0, its nearest W (at first 1.79 Å away) moves about 0.05 Å outwards.", "At a charge of 0 the defect can capture a hole from the valence-band top, which frees 3.45 eV. The atoms then move, by 5.6 amu^½ Å in mass-weighted distance, and give 0.95 eV to phonons, so the emission peaks at 2.50 eV. Of that relaxation, 0.36 eV is the correction for the cell's size, mostly for the ions' polarisation beyond it. The motion and its forces are only those within the cell. By the forces that set off that motion, the phonons' mean energy is 43 meV, and so the Huang–Rhys factor is 22. That makes the band 0.47 eV wide at half its height in the cold, and 0.58 eV at 300 K. The two states' parabolas cross 1.6 eV up, which is the classical barrier to capture without light. Any error in HSE06's gap passes into these energies. Stiff modes rule the phonons' mean energy, so the Huang–Rhys factor is a lower bound. The hole is taken from its band's edge, though by this method it first traps itself in this crystal, by 0.54 eV, which would lower the zero-phonon line by as much. In our tests in GaN, this method's emission peaks were 0.15 to 0.9 eV too low.", "No run was made at a negative charge, since the search stops where PBEsol shows no level of the defect's own for more electrons, so such a state isn't ruled out.", "O₂ is taken as no richer than at 1000 K and 1 bar, and all else is at 0 K. With the Fermi level less than 1.93 eV above the valence-band top its energy is below zero, so it would form until it had pushed the Fermi level back."]}, "run_times": {"this_property": ["Our DFT code, r²SCAN single point (12 atoms, 75 k-points): 4 s on 4 vCPUs (AMD EPYC).", "Our DFT code, HSE06 single point with band energies (12 atoms, 32 k-points, bands at 1 k-point): 25 s on 16 vCPUs (AMD EPYC).", "Our DFT code, r²SCAN single point with band energies (12 atoms, 128 k-points, bands at 4 k-points): 10 s on 4 vCPUs (Intel Xeon).", "Our DFT code, r²SCAN DFPT Γ-point phonons, permittivity and Born charges with their ground state (12 atoms, 75 k-points): 3.2 min on 16 vCPUs (AMD EPYC).", "pydefect, finite-size charge corrections, 8 runs: 2 to 3 s each on 4 vCPUs (Intel Xeon), summing to 17 s.", "Its runs, timed or not, include those on the perfect crystal, and any on an element, but not those behind its hull of competing phases."]}}